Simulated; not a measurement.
{"formula": "MgMoO4", "space_group": "P2/c", "property": "shifts of the vibrations at Γ with pressure", "method": {"name": "harmonic modes at Γ, from force constants by perturbation theory in r²SCAN, in cells with 2% less and more volume, with the shape and atoms relaxed", "program": "The DFT code, with our own scripts for the modes and their slopes", "known_error": "In our tests on 14 insulators without moments, half of 62 measured slopes, all under 10 cm⁻¹ per GPa, were met within 0.4, and nine in ten within 1.1."}, "notes": ["A Grüneisen parameter is −d ln ν/d ln V, and a slope is that times the frequency over the bulk modulus, both at zero pressure and 0 K.", "In our tests, two codes' Grüneisen parameters differed by up to 0.15 for lines above 170 cm⁻¹, and mostly by up to 0.4 for those from 90 to 150, and none under 90 was compared. For a line near 90 cm⁻¹ that pressure softens fast, they were −5.9 and −4.4.", "Polar modes are taken at their transverse frequencies.", "The cell's angles change too, so the axes' changes needn't add up to the volume's.", "Wavevectors q are in the reciprocal axes of the conventional cell.", "The remaining notes are on the crystal's structure and ground state.", "The gap in r²SCAN is typically 20 to 30% too narrow, by our tests."], "caution": "Some of these results are doubtful; see the notes after them.", "values": {"highest_mode_slope_cm-1_per_GPa": 4.1, "highest_mode_gruneisen_parameter": 0.64, "least_gruneisen_parameter_of_modes_from_50_cm-1": -0.21, "modes": [{"frequency_cm-1": 110, "symmetry": "Bg", "allowed_in": "Raman", "gruneisen_parameter": 4.0, "slope_cm-1_per_GPa": 3.1, "kinetic_energy_and_motion": "Mo 78%, O 16%"}, {"frequency_cm-1": 184, "symmetry": "Ag", "allowed_in": "Raman", "gruneisen_parameter": 0.77, "slope_cm-1_per_GPa": 1.0, "kinetic_energy_and_motion": "Mo 58%, O 26%, Mg 16%"}, {"frequency_cm-1": 184, "symmetry": "Bu", "allowed_in": "infrared", "gruneisen_parameter": 1.27, "slope_cm-1_per_GPa": 1.6, "kinetic_energy_and_motion": "O 75%, Mg 22%"}, {"frequency_cm-1": 194, "symmetry": "Bg", "allowed_in": "Raman", "gruneisen_parameter": 0.71, "slope_cm-1_per_GPa": 1.0, "kinetic_energy_and_motion": "O 86%"}, {"frequency_cm-1": 238, "symmetry": "Bg", "allowed_in": "Raman", "gruneisen_parameter": 1.52, "slope_cm-1_per_GPa": 2.6, "kinetic_energy_and_motion": "Mo 38%, Mg 36%, O 26%"}, {"frequency_cm-1": 244, "symmetry": "Bu", "allowed_in": "infrared", "gruneisen_parameter": 0.69, "slope_cm-1_per_GPa": 1.2, "kinetic_energy_and_motion": "O 78%, Mo 20%"}, {"frequency_cm-1": 263, "symmetry": "Au", "allowed_in": "infrared", "gruneisen_parameter": 2.71, "slope_cm-1_per_GPa": 5.0, "kinetic_energy_and_motion": "Mg 78%"}, {"frequency_cm-1": 272, "symmetry": "Bg", "allowed_in": "Raman", "gruneisen_parameter": 0.98, "slope_cm-1_per_GPa": 1.9, "kinetic_energy_and_motion": "Mg 77%, O 20%"}, {"frequency_cm-1": 277, "symmetry": "Ag", "allowed_in": "Raman", "gruneisen_parameter": 2.94, "slope_cm-1_per_GPa": 5.8, "kinetic_energy_and_motion": "Mg 56%, O 23%, Mo 21%"}, {"frequency_cm-1": 281, "symmetry": "Bu", "allowed_in": "infrared", "gruneisen_parameter": -0.21, "slope_cm-1_per_GPa": -0.4, "kinetic_energy_and_motion": "O 75%"}, {"frequency_cm-1": 288, "symmetry": "Ag", "allowed_in": "Raman", "gruneisen_parameter": 0.66, "slope_cm-1_per_GPa": 1.4, "kinetic_energy_and_motion": "O 77%, Mg 20%"}, {"frequency_cm-1": 307, "symmetry": "Bu", "allowed_in": "infrared", "gruneisen_parameter": 1.32, "slope_cm-1_per_GPa": 2.9, "kinetic_energy_and_motion": "Mg 62%, O 22%, Mo 16%"}, {"frequency_cm-1": 315, "symmetry": "Bg", "allowed_in": "Raman", "gruneisen_parameter": 0.61, "slope_cm-1_per_GPa": 1.4, "kinetic_energy_and_motion": "O 94%"}, {"frequency_cm-1": 322, "symmetry": "Au", "allowed_in": "infrared", "gruneisen_parameter": 0.65, "slope_cm-1_per_GPa": 1.5, "kinetic_energy_and_motion": "O 95%"}, {"frequency_cm-1": 351, "symmetry": "Ag", "allowed_in": "Raman", "gruneisen_parameter": 1.2, "slope_cm-1_per_GPa": 3.0, "kinetic_energy_and_motion": "O 96%"}, {"frequency_cm-1": 356, "symmetry": "Au", "allowed_in": "infrared", "gruneisen_parameter": 0.25, "slope_cm-1_per_GPa": 0.6, "kinetic_energy_and_motion": "O 81%, Mo 18%"}, {"frequency_cm-1": 362, "symmetry": "Bu", "allowed_in": "infrared", "gruneisen_parameter": 2.25, "slope_cm-1_per_GPa": 5.8, "kinetic_energy_and_motion": "Mg 63%, O 31%"}, {"frequency_cm-1": 379, "symmetry": "Bg", "allowed_in": "Raman", "gruneisen_parameter": 1.51, "slope_cm-1_per_GPa": 4.1, "kinetic_energy_and_motion": "Mg 52%, Mo 27%, O 21%"}, {"frequency_cm-1": 397, "symmetry": "Bg", "allowed_in": "Raman", "gruneisen_parameter": 1.93, "slope_cm-1_per_GPa": 5.4, "kinetic_energy_and_motion": "O 70%, Mg 23%"}, {"frequency_cm-1": 413, "symmetry": "Ag", "allowed_in": "Raman", "gruneisen_parameter": 0.59, "slope_cm-1_per_GPa": 1.7, "kinetic_energy_and_motion": "O 95%"}, {"frequency_cm-1": 430, "symmetry": "Au", "allowed_in": "infrared", "gruneisen_parameter": 1.28, "slope_cm-1_per_GPa": 3.9, "kinetic_energy_and_motion": "O 97%"}, {"frequency_cm-1": 453, "symmetry": "Bu", "allowed_in": "infrared", "gruneisen_parameter": 1.92, "slope_cm-1_per_GPa": 6.2, "kinetic_energy_and_motion": "O 90%"}, {"frequency_cm-1": 497, "symmetry": "Au", "allowed_in": "infrared", "gruneisen_parameter": 1.42, "slope_cm-1_per_GPa": 5.0, "kinetic_energy_and_motion": "O 94%"}, {"frequency_cm-1": 505, "symmetry": "Bg", "allowed_in": "Raman", "gruneisen_parameter": 1.06, "slope_cm-1_per_GPa": 3.8, "kinetic_energy_and_motion": "O 91%"}, {"frequency_cm-1": 533, "symmetry": "Ag", "allowed_in": "Raman", "gruneisen_parameter": 1.04, "slope_cm-1_per_GPa": 3.9, "kinetic_energy_and_motion": "O 97%"}, {"frequency_cm-1": 582, "symmetry": "Bu", "allowed_in": "infrared", "gruneisen_parameter": 0.77, "slope_cm-1_per_GPa": 3.2, "kinetic_energy_and_motion": "O 82%, Mo 18%; stretches Mo–O"}, {"frequency_cm-1": 665, "symmetry": "Bg", "allowed_in": "Raman", "gruneisen_parameter": 1.04, "slope_cm-1_per_GPa": 4.9, "kinetic_energy_and_motion": "O 94%; stretches Mo–O"}, {"frequency_cm-1": 671, "symmetry": "Au", "allowed_in": "infrared", "gruneisen_parameter": 0.77, "slope_cm-1_per_GPa": 3.7, "kinetic_energy_and_motion": "O 90%; stretches Mo–O"}, {"frequency_cm-1": 712, "symmetry": "Ag", "allowed_in": "Raman", "gruneisen_parameter": 0.67, "slope_cm-1_per_GPa": 3.4, "kinetic_energy_and_motion": "O 94%; stretches Mo–O"}, {"frequency_cm-1": 786, "symmetry": "Bu", "allowed_in": "infrared", "gruneisen_parameter": 0.64, "slope_cm-1_per_GPa": 3.5, "kinetic_energy_and_motion": "O 78%, Mo 21%; stretches Mo–O"}, {"frequency_cm-1": 806, "symmetry": "Bg", "allowed_in": "Raman", "gruneisen_parameter": 0.81, "slope_cm-1_per_GPa": 4.6, "kinetic_energy_and_motion": "O 83%, Mo 17%; stretches Mo–O"}, {"frequency_cm-1": 844, "symmetry": "Au", "allowed_in": "infrared", "gruneisen_parameter": 0.6, "slope_cm-1_per_GPa": 3.6, "kinetic_energy_and_motion": "O 99%; stretches Mo–O"}, {"frequency_cm-1": 903, "symmetry": "Ag", "allowed_in": "Raman", "gruneisen_parameter": 0.64, "slope_cm-1_per_GPa": 4.1, "kinetic_energy_and_motion": "O 92%; stretches Mo–O"}], "bulk_modulus_GPa": 141, "percent_change_of_axes_for_1_percent_of_volume": {"a": 0.33, "b": 0.42, "c": 0.25}}, "structure": {"cell": {"a": 4.691, "b": 5.701, "c": 4.884, "beta": 89.98}, "sites": [["Mg", "2e", 0, 0.177, 0.25], ["Mo", "2f", 0.5, 0.6895, 0.25], ["O", "4g", 0.2438, 0.1217, 0.5975], ["O", "4g", 0.2836, 0.3931, 0.0591]], "relaxed_in": "r²SCAN", "starting_structure": "a calculated one from the Materials Cloud three-dimensional crystals database, as copied in the data set Massive Atomic Diversity"}, "ground_state": {"method": "r²SCAN", "program": "dft", "energy_above_hull_meV_per_atom": 6, "magnetic_order": "none"}, "notes_on_the_results": {"notes": ["Its harmonic spectrum, by frozen waves, has a mode of 18i cm⁻¹ at q = (0, 1/2, 0), so the crystal may distort at 0 K, and all of this is for the undistorted structure.", "The remaining notes are on the crystal's structure and ground state.", "The crystal lies 6 meV per atom above another structure of this formula, a measured one (COD 2300504) in space group C2/m."]}, "run_times": {"this_property": ["r²SCAN relaxation in a fixed cell, 7 runs (12 atoms, 300 k-points): from 5 s (2 steps) to 14 s (4 steps) on 16 vCPUs (AMD EPYC), summing to 76 s.", "r²SCAN DFPT Γ-point phonons with their ground state, 3 runs (12 atoms, 108 k-points): 14 to 21 s each on 16 vCPUs (AMD EPYC), summing to 53 s.", "Together these used 34 vCPU-minutes."]}}